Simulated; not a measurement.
{"formula": "Ca3Ni6P5", "space_group": "Pmmn", "property": "Bader charges", "method": {"name": "r²SCAN, with Bader's analysis of the density", "program": "our DFT code", "known_error": "In our tests on over 100 crystals, our DFT code's and VASP's mean charges of an element differed by 0.01 e in the median, and by about 0.3 e at most, in perchlorates, where our DFT code's match a calculation with all the electrons."}, "notes": ["Sites are numbered by element in the order of the structure's list, and are given only where an element's atoms differ by 0.05 e or more.", "A Bader charge is not an oxidation state: in a salt it's usually smaller, and in an alloy it also counts how the atoms share the space.", "Our own script averages the atoms' charges, and gives any maximum of the density on a bond between two like atoms of a non-metal or metalloid to those atoms.", "Electrons between the atoms, as in an electride, count as an atom's unless the density has a maximum there."], "structure": {"origin_choice": 2, "cell": {"a": 3.732, "b": 11.5, "c": 9.549}, "sites": [["Ca", "2a", 0.25, 0.25, 0.2446], ["Ca", "4e", 0.25, 0.5966, 0.2485], ["Ni", "2b", 0.25, 0.75, 0.0038], ["Ni", "2b", 0.25, 0.75, 0.5228], ["Ni", "4e", 0.25, 0.078, 0.4896], ["Ni", "4e", 0.25, 0.5587, 0.8914], ["P", "2a", 0.25, 0.25, 0.6009], ["P", "4e", 0.25, 0.1234, 0.9889], ["P", "4e", 0.25, 0.5758, 0.6451]], "relaxed_in": "r²SCAN", "starting_structure": "a calculated one from the Alexandria database"}, "values": {"mean_charges_e": {"Ca": 1.37, "Ni": 0.0, "P": -0.83}, "charges_of_unlike_sites_e": {"Ni1": -0.08, "Ni2": 0.03, "Ni3": 0.06, "Ni4": -0.03, "P1": -0.92, "P2": -0.77, "P3": -0.84}, "mean_basin_volumes_Å3": {"Ca": 12.1, "Ni": 12.5, "P": 18.7}}, "ground_state": {"method": "r²SCAN", "program": "our DFT code", "energy_above_hull_meV_per_atom": 54, "magnetic_order": "none"}, "run_times": {"this_property": ["Our DFT code, r²SCAN single point with Bader charges (28 atoms, 216 k-points): 72 s on 16 vCPUs (Intel Xeon)."]}}